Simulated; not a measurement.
{"fragment": "Al(acac)(CH3)2", "formula": "AlC7H13O2", "abbreviations": {"acac": "acetylacetonate, C5H7O2"}, "face": "Ru(10-15)", "about": "Part of a network of reactions for the thermal atomic layer deposition of Ru on itself. The slab was cut from the crystal at rev-vdW-DF2's lattice (a = 2.711, c = 4.276 Å), and is 7.2 Å thick, with its lowest 50% of atoms held. It has narrow (0001) terraces, between steps of both close-packed sorts. In rev-vdW-DF2's tests of this slab with Cl, CO and an adatom, a finer k-mesh than the energies' moved an energy of adsorption by up to 0.01 eV (0.6%), a wider cell (where the site was the same) by 0.01 eV (0.6%), and more held layers by 0.13 eV (7.0%), where the percentages are of those energies' mean size.", "method": "Plane-wave PAW DFT. rev-vdW-DF2 made the structures and vibrations, from starts that learned potentials proposed, and r²SCAN+rVV10, optB88-vdW and RPBE are single points on those structures. optB88-vdW is close kin to rev-vdW-DF2, so their agreement shows little, and RPBE has no dispersion, so it binds large fragments too weakly. A star marks what is adsorbed. Each fragment is alone in its cell on a clean face, where a film that grows is crowded and rough. Energies are electronic, with no zero-point energy unless they say so. The slab is Ru100, with its lowest 50 atoms held, in a cell of 1.69 nm² by 25 Å, with a dipole correction. Its k-mesh is 2×2 shifted for structures and 2×2 shifted for energies, which are extrapolated from a Gaussian smearing of 0.2 eV. Each energy had a search for lower electronic states. rev-vdW-DF2's also tested for a magnet, and the other methods have spin only where it found one. Free molecules and solids were relaxed in rev-vdW-DF2 too, in cells and meshes of their own, and each method has one cutoff for them and the slab. Atoms count as bonded within 1.22 times the sum of their covalent radii plus 0.1 Å, and hollows of different stacking aren't told apart. Wavenumbers are with the slab held still, so by the reduced mass the stretch of a bond to one of its atoms is too low, by up to about half where that atom is much the lighter.", "search": "The learned potential PET-MAD relaxed 112 starts, which were made by docking it at random sites. It then tried 96 changes to the lowest. Another learned potential relaxed 144 more starts. DFT relaxed 5 of the proposed structures.", "known_errors": ["Against 9 binding energies of H, O and small molecules on Ru, Rh and Ir, derived from measurements, the mean absolute error was 0.33 eV (29% of the mean size) in rev-vdW-DF2, 0.49 (43%) in r²SCAN+rVV10, 0.33 (29%) in optB88-vdW and 0.29 (25%) in RPBE. In rev-vdW-DF2, all of them were too strong. RPBE's error is mostly that of NH₃ and two alkanes, which it binds too weakly or not at all. In rev-vdW-DF2, 7 differences between them of over 0.2 eV (0.61 on average) were 25% off, and 100% had the right sign. So rev-vdW-DF2 missed our pass mark (0.2 eV and 25%, with differences under 50% off and 85% right in sign). Trends between faces are barely tested. No measured case had a halogen, a precursor or a large ligand, or was on Mo or a compound.", "In all 26 whole reactions that were checked against tabulated enthalpies (of metal halides, carbonyls and RuO₄), all four methods put the way from the gaseous precursor to the film too far uphill, by a mean 1.6 to 1.9 eV a molecule (47% to 57% of the mean size). Their spread doesn't show this error, and how it's shared among the steps is unknown.", "A random 75 early fragments were searched again, about three times as hard and from another seed. In rev-vdW-DF2 that found a state over 0.1 eV lower (3% of a mean formation energy) in 6 of them, by at most 0.8 eV. The larger ones among them had had about 50 to 65 starts on PET-MAD, where later ones have 112."], "first_starts_that_became_something_else_on_PET-MAD": {"Al(acac)(CH3)* + CH3*": 52, "Al(CH3C(O)CC(CH3)O)(CH3)2* + H*": 3, "Al(CH3C(O)CC(CH3)O)(CH3)* + CH3* + H*": 1, "Al(acac)(CH3)* + CH2* + H*": 1}, "adsorption_energy_eV": {"reaction": "Al(acac)(CH3)2(g) → Al(acac)(CH3)2*", "rev-vdW-DF2": -2.89, "r²SCAN+rVV10": -3.5, "optB88-vdW": -2.7, "RPBE": -0.27, "range": "3.23 eV, 138% of their mean size (0.80 eV without RPBE)", "signs": "agree"}, "formation_energy_eV": {"reaction": "Al(solid) + 7 CH4(g) + 2 H2O(g) → Al(acac)(CH3)2* + 9.5 H2(g)", "rev-vdW-DF2": 1.78, "r²SCAN+rVV10": 1.87, "optB88-vdW": 1.61, "RPBE": 5.52, "range": "3.91 eV, 145% of their mean size (0.26 eV without RPBE)", "signs": "agree"}, "desorption": {"about": "Whole, by detailed balance with an ideal gas, assuming that every collision sticks with no barrier, on 15 sites a nm². It may react sooner. The adsorbate's atoms vibrate harmonically on a rigid slab, with imaginary modes and those under 50 cm⁻¹ raised to that, which understates the entropy of what is loosely bound.", "°C": [200, 300, 400], "rev-vdW-DF2_zero_point_change_on_adsorbing_eV": -0.08, "free_energy_of_adsorption_at_10_Pa_eV": {"rev-vdW-DF2": [-1.36, -1.03, -0.7], "r²SCAN+rVV10": [-1.97, -1.63, -1.31], "optB88-vdW": [-1.17, -0.83, -0.51]}, "log10_rate_constant_per_s": {"rev-vdW-DF2": [-10.7, -5.2, -1.5], "r²SCAN+rVV10": [-17.1, -10.6, -6.0], "optB88-vdW": [-8.6, -3.6, 0.0], "range": [8.5, 7.0, 6.0]}, "unbound_at_this_structure_or_too_weakly_bound_for_a_rate_in": ["RPBE"]}, "in_rev-vdW-DF2": {"bonded": "Al to 5 Ru; C to 1 Ru (×3); O to 2 Ru; O to 1 Ru", "bonds_to_the_slab_Å": {"Al1–Ru(s)": [2.63, 2.69, 2.7, 2.7, 2.75], "C6–Ru(s)": [2.17], "C14–Ru(s)": [2.23], "O15–Ru(s)": [2.17, 2.2], "C16–Ru(s)": [2.24], "O23–Ru(s)": [2.14]}, "own_bonds_Å": {"Al1–C2": 2.03, "Al1–C6": 2.33, "C10–C14": 1.51, "C14–O15": 1.38, "C14–C16": 1.44, "C16–C18": 1.41, "C18–C19": 1.49, "Al1–O23": 1.96, "C18–O23": 1.35}, "bader_charge_e": -0.13, "bader_charges_e": {"Al1": 2.1, "C2": -0.7, "C6": -0.5, "C10": 0.03, "C14": 0.45, "O15": -1.0, "C16": -0.11, "C18": 0.56, "C19": 0.02, "O23": -1.24}, "work_function_eV": {"clean": 4.87, "with_it": 4.23}, "d_band_centre_of_the_bonded_atoms_when_clean_eV": -1.44, "largest_move_of_a_slab_atom_Å": 0.11, "wavenumbers_cm-1": "66 90 103 118 124 151 161 173 187 196 205 208 212 222 226 265 275 294 298 347 395 397 411 456 487 506 520 554 568 619 630 660 790 817 874 952 984 994 1009 1093 1165 1175 1202 1246 1291 1319 1336 1349 1360 1368 1378 1392 1403 1409 1426 1478 2668 2823 2875 2907 2921 2938 2940 2960 3006 3016 3021 3039 3069", "poses_and_their_eV_above_it_on_the_structures_mesh": [["Al to 5 Ru; C to 1 Ru (×3); O to 2 Ru; O to 1 Ru", 0.0], ["Al to 4 Ru; C to 1 Ru (×3); O to 1 Ru (×2)", 0.06]], "structure_Å": "Al1 0.00 0.00 0.75; C2 -1.36 -1.03 1.83; H3 -1.67 -0.31 2.60; H4 -2.34 -1.46 1.48; H5 -0.83 -1.88 2.28; C6 1.87 -0.69 1.95; H7 1.81 -1.77 2.13; H8 2.86 -0.30 2.27; H9 1.17 -0.18 2.64; C10 1.85 5.78 2.30; H11 1.07 6.51 2.55; H12 2.39 5.50 3.22; H13 2.58 6.26 1.62; C14 1.28 4.54 1.67; O15 2.25 3.68 1.20; C16 -0.01 4.08 2.11; H17 -0.63 4.81 2.64; C18 -0.59 2.80 1.93; C19 -2.00 2.53 2.32; H20 -2.57 3.46 2.46; H21 -2.51 1.93 1.55; H22 -2.02 1.95 3.26; O23 0.17 1.72 1.66; Ru(s) -0.73 1.09 -1.53; Ru(s) 0.57 -1.35 -1.53; Ru(s) -2.04 -1.19 -0.66; Ru(s) 1.30 2.21 -0.09; Ru(s) 2.54 -0.25 -0.07; Ru(s) -0.10 4.55 -0.08; Ru(s) 2.47 4.35 -0.88"}, "doubts": ["Some of these results are doubtful; see the notes after them."], "notes_on_the_results": {"doubts": ["In DFT 2 of its 5 starts didn't stay whole, and the lowest of those became Al(acac)(CH3)* + CH3*, so this minimum may be a high and short-lived one, whose energy is no guide to how strongly the face binds it."]}, "run_times": ["a search for a fragment's poses with the learned potential PET-MAD (123 atoms): 1,368 s on 16 vCPUs (AMD EPYC).", "relaxations with a learned potential, and not DFT (123 atoms): 25 s on one shared H100.", "rev-vdW-DF2 relaxation of a slab, 6 runs (100 to 123 atoms): 60 to 1,962 s each on 16 vCPUs (AMD EPYC, Intel Xeon).", "rev-vdW-DF2 single point on a slab, with a search for lower electronic states, 4 runs (100 to 123 atoms): 44 to 1,123 s each on 16 vCPUs (AMD EPYC).", "r²SCAN+rVV10 single point on a slab, with a search for lower electronic states, 2 runs (100 to 123 atoms): 226 to 523 s each on 16 vCPUs (AMD EPYC, Intel Xeon).", "optB88-vdW single point on a slab, with a search for lower electronic states, 2 runs (100 to 123 atoms): 54 to 271 s each on 16 vCPUs (AMD EPYC, Intel Xeon).", "RPBE single point on a slab, with a search for lower electronic states, 2 runs (100 to 123 atoms): 59 to 146 s each on 16 vCPUs (Intel Xeon).", "rev-vdW-DF2 force constants of an adsorbate by finite differences in the DFT code, 4 runs (123 atoms): 1,117 to 4,622 s each on 16 vCPUs (AMD EPYC, Intel Xeon)."]}